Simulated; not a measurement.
{"formula": "MnAlCrO4", "space_group": "Imma", "property": "band gap", "method": {"name": "HSE06, without phonons or spin–orbit coupling", "program": "dft", "known_error": "In our tests on 44 magnetic insulators of 3d metals, HSE06 missed the measured gap, mostly an edge of absorption, by 0.7 eV on average, and was usually too wide."}, "notes": ["The least direct gap is taken within one spin.", "Excitations within a partly filled d shell can absorb light far below this gap.", "Coordinates of k are in the reciprocal axes of the conventional cell.", "The remaining notes are on the crystal's structure and ground state.", "A non-collinear magnetic order, of which none was calculated, may be lower.", "r²SCAN+U can choose the wrong magnetic order, or give one to a crystal that really has none."], "caution": "The crystal's structure or ground state is in some doubt; see the notes after the results.", "structure": {"cell": {"a": 5.796, "b": 5.972, "c": 8.33}, "sites": [["Mn", "4e", 0, 0.25, 0.6295], ["Al", "4c", 0.25, 0.25, 0.25], ["Cr", "4a", 0, 0, 0], ["O", "8h", 0, 0.0374, 0.2394], ["O", "8i", 0.2263, 0.25, 0.0211]], "relaxed_in": "r²SCAN+U (U = 1.7 eV on Mn and 1 eV on Cr)", "starting_structure": "a guess, made by putting other elements into another crystal's structure, and relaxing or resizing it with learned potentials"}, "values": {"band_gap_eV": 3.78, "gap_type": "between opposite spins", "valence_top_at": "Γ", "conduction_bottom_at": "zone-boundary point k = (0, 0, 1)", "least_direct_gap_eV": 4.12, "least_direct_gap_at": "Γ", "sizes_of_the_largest_moments_within_atomic_spheres_μB": {"Mn": 4.03, "Cr": 2.45}}, "ground_state": {"method": "r²SCAN+U", "program": "dft", "energy_above_hull_meV_per_atom": 0, "band_gap_eV": 2.68, "magnetic_order": "ferrimagnetic", "kind_of_order_is_decided_in_this_method": false}, "notes_on_the_results": {"notes": ["The valence top is in the majority spin, and the conduction bottom in the other.", "The remaining notes are on the crystal's structure and ground state.", "The magnetic order is undecided, since the lowest states are too close to rank with confidence.", "The gap depends on the order: in r²SCAN+U and on the same k-points, another state, with opposed spins and no net moment, has a gap that is 0.34 eV wider."]}, "run_times": {"this_property": ["HSE06 single point with band energies (14 atoms, 48 k-points, bands at 3 k-points, spin-polarised): 33 s on 16 vCPUs (AMD EPYC)."]}}